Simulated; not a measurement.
{"property": "hyperfine couplings of a paramagnetic defect, as ESR and ENDOR would see them", "host": "monoclinic HfO₂", "formula": "HfO2", "defect": "Sr on a site of Hf next to Ti on a site of Hf", "symbol": "Sr_Hf–Ti_Hf", "charge": -1, "spin_S": "1/2", "method": "Every coupling is calculated by DFT, and not measured, in the plane-wave PAW program VASP 6.6.1 (a patched build), with the tensors as in Szász, Hornos, Marsman and Gali (Phys. Rev. B 88, 075202). Each is under its method's name: the screened hybrid HSE06; DD-PBE0, an unscreened hybrid with a share of 1/ε∞ = 0.22 of exact exchange (with ε∞ from r²SCAN in our DFT code); the meta-GGA r²SCAN; or the GGA PBEsol. With less exact exchange a trapped carrier tends to spread further. The cell has 144 sites, on r²SCAN's lattice from our DFT code, with the Γ point alone, a cutoff of 400 eV and the PAW files Hf_sv, O, Sr_sv_GW and Ti_sv. The starting structure and the spin came from an earlier search over sites, shapes and spins, in r²SCAN and HSE06 in our DFT code. HSE06 relaxed it at that spin, aiming at forces under 0.05 eV/Å. Each method was then made self-consistent at that one structure and spin, from HSE06's orbitals. The contact term includes VASP's perturbative term for the core's polarisation at O and Ti, which VASP finds with a GGA's potential in every method. It leaves out the frozen core's polarisation at Hf and Sr. No quadrupole coupling is given for Hf, as the field gradient there depends too much on the PAW file or on spin–orbit coupling. The calculation is scalar-relativistic, with no spin–orbit coupling, and so has no g shift and no orbital term. It has no vibrations either. Nuclear spins, moments and abundances are from EasySpin's table, after Stone (IAEA INDC(NDS)-0658 and 0650).", "lab_check": "For nuclei other than transition-metal guests' own, the method passed its check against 73 measured couplings of 45 centres: HSE06's median error in a coupling's size was 7%, with 65 within 30%. DD-PBE0's was 7%, r²SCAN's 10% and PBEsol's 19%. HSE06's median error in 16 measured quadrupole couplings' sizes was 8%, and 58 of 71 centres had the point group of their source's model. Signs weren't checked, and many of the measured values were read from abstracts or from others' tables. Another 8 measured centres have no finished calculation.", "known_error": "In tests in HSE06 on a few centres, the largest coupling of the atom with the most spin changed by up to 7% in a cell twice as large (5 centres, in SiC, AlN, Si₃N₄ and HfO₂), by up to 3% with a higher cutoff and finer grids (9 centres), and by under 1% when relaxed further (10). In the first two of those tests, weaker couplings changed by up to 11% and 6%. All of those were at the Γ point. For five more centres in smaller cells of InGaZnO₄, In₂O₃ and ZnO, three of them at a mean-value point, the higher cutoff and finer grids changed none by over 4%. In narrower gaps the spin reaches further, and the errors are larger: for Se⁺ in Si, in PBEsol, 512 sites on a mesh changed the nearest Si's coupling by about 20%, and a weaker one by over a factor of two. Each PAW file was tested on a few small radicals or free ions, against all-electron X2C in PySCF in the same functional, with the coupling's operator by our own code. Each isotope below has VASP's error in a for the worst test with s-like spin, and for the worst with pure p or d spin, whose a comes from polarisation alone, where there was such a test. Those errors are percentages of the all-electron HSE06 value, and a positive one lies on the side away from zero. With p or d spin, much of r²SCAN's and PBEsol's difference from HSE06 in a is this error in the core's treatment, so b and the atoms' spins compare the functionals more fairly. The field gradients weren't tested in that way. Quadrupole couplings of B, Zn, Ga, Ge and In may be somewhat off. Searching 61 defects again, with three times the random moves, found a lower state at 7 of their 183 stable charges (4%).", "definitions": "Couplings are for H = S·A·I, with the state's whole spin S, and include the sign of the isotope's magnetic moment. The isotropic part a is the contact term. The axial part b is half of the dipolar principal value of largest size, so an axial tensor has a + 2b along its axis and a − b across it. At g = 2, 28.0 MHz splits a line by 1 mT. Vzz is the electric field gradient's principal value of largest size, and η is |Vxx − Vyy|/|Vzz|. In the methods other than HSE06, b and Vzz are from the principal values whose axes lie nearest to HSE06's. An atom's spin is the net spin, in electrons, of all the space that is nearer to it than to any other atom, so a vacancy's is shared among its neighbours. The parts by angular momentum are those within its PAW sphere, which misses much of a diffuse orbital and can take in some of a neighbour's. Places are in Å from the defect's middle. They and the axes are in the Cartesian frame of the primitive cell below. A small v is a vacancy.", "notes": ["In the search this charge was never the lowest, at any Fermi level in the gap, so it would be seen only out of equilibrium, as after light or irradiation."], "structure_in_HSE06": {"in_words": "One Sr lies on a 7-fold site of Hf, with 7 O at 2.27 to 2.55 Å. One Ti lies 0.30 Å from a 7-fold site of Hf, with 6 O at 1.84 to 2.17 Å. Those two atoms are 3.76 Å apart.", "atoms_as_element_x_y_z_spin": ["Sr -1.32 1.30 0.30 0.01", "Ti 1.32 -1.30 -0.30 -0.02", "O -0.31 -2.17 -0.37 0.01", "O 0.84 0.14 0.78 0.38", "O 0.59 -0.45 -1.92 0.01", "O 2.43 -2.66 -1.30 0.00", "O 2.05 -2.45 1.26 0.00", "O 2.92 -0.04 -1.05 0.00", "O -0.31 3.20 -0.42 0.00", "O -2.30 -0.16 -1.22 0.00", "O -0.68 2.15 2.43 0.00", "O -2.73 -0.20 1.60 0.00", "O -2.71 2.59 -1.39 0.00", "O -3.16 2.65 1.43 0.00", "O 2.71 0.11 1.75 0.59"]}, "spin_on_all_atoms_by_element": {"HSE06": {"Hf": -0.02, "O": 1.03, "Sr": 0.01, "Ti": -0.02}, "DD-PBE0": {"Hf": -0.02, "O": 1.03, "Sr": 0.01, "Ti": -0.02}, "r²SCAN": {"Hf": -0.02, "O": 1.03, "Sr": 0.01, "Ti": -0.02}, "PBEsol": {"Hf": -0.01, "O": 1.01, "Sr": 0.01, "Ti": -0.01}}, "isotopes": {"⁸⁷Sr": {"I": "9/2", "γ/2π_MHz/T": -1.851, "Q_barn": 0.305, "natural_abundance_percent": 7.0, "tests_on_radicals": {"with s-like spin": {"all_electron_a_in_HSE06_MHz": -405, "VASP's_error_percent": {"HSE06": -2, "r²SCAN": 24, "PBEsol": -1}}, "VASP's_error_in_b_in_HSE06_percent": 8}}, "⁴⁷Ti": {"I": "5/2", "γ/2π_MHz/T": -2.404, "Q_barn": 0.302, "natural_abundance_percent": 7.44, "tests_on_radicals": {"with pure d spin": {"all_electron_a_in_HSE06_MHz": 54.8, "VASP's_error_percent": {"HSE06": 21, "r²SCAN": -7}}, "with s-like spin": {"all_electron_a_in_HSE06_MHz": -40.1, "VASP's_error_percent": {"HSE06": -18, "r²SCAN": 28, "PBEsol": -20}}, "VASP's_error_in_b_in_HSE06_percent": 6}}, "¹⁷O": {"I": "5/2", "γ/2π_MHz/T": -5.774, "Q_barn": -0.0256, "natural_abundance_percent": 0.038, "tests_on_radicals": {"with s-like spin": {"all_electron_a_in_HSE06_MHz": -275, "VASP's_error_percent": {"HSE06": 3, "r²SCAN": 15, "PBEsol": 6}}, "with pure p spin": {"all_electron_a_in_HSE06_MHz": -58.8, "VASP's_error_percent": {"HSE06": 5, "r²SCAN": 69, "PBEsol": 19}}, "VASP's_error_in_b_in_HSE06_percent": 2}}, "¹⁷⁷Hf": {"I": "7/2", "γ/2π_MHz/T": 1.728, "Q_barn": 3.37, "natural_abundance_percent": 18.6, "tests_on_radicals": {"with pure d spin": "none", "with s-like spin": {"all_electron_a_in_HSE06_MHz": 511, "VASP's_error_percent": {"HSE06": 10, "r²SCAN": 10, "PBEsol": 12}}, "VASP's_error_in_b_in_HSE06_percent": -7}}}, "about_the_shells": "No symmetry was imposed on the runs. The approximate point group has those of the crystal's operations that keep the nearby atoms within 0.07 Å (0.2 Å in a flexible network, if its bonds match), and the main spins and their couplings within 15%, in HSE06 or on a mesh if one was run. Spins and tensors are averaged over it, since the supercell and its k-point often have less symmetry than the defect. Where they split like nuclei by more than that, the group found is too low. A shell is the nuclei of one element that lie about as far from the defect's middle and whose principal values match within about 5% of the largest, by symmetry or by chance. Its values are their mean, and its place, neighbours and axis are those of one of them. Only the defect's own atoms, those with the most spin and the most strongly coupled are given, and none that lies nearly as close to the defect's image in the next cell. The values are for one frozen structure, whose spin can be gathered on fewer atoms than ESR finds. A real centre that hops or tunnels between like distortions shows their average, and one on another of the host's sites may differ.", "approximate_point_group": "C1", "shells": [{"nucleus": "⁸⁷Sr", "count": 1, "role": "the defect's own", "place_Å": "-1.32 1.30 0.30", "from_the_nearest_atom_with_the_most_spin_Å": 4.45, "neighbours": "7 O at 2.27 to 2.55 Å", "spin_on_each_atom": {"HSE06": 0.008, "DD-PBE0": 0.008, "r²SCAN": 0.008, "PBEsol": 0.009}, "spin_in_its_sphere_in_HSE06": {"s": 0.003, "p": 0.004, "d": 0.003, "f": 0.001}, "isotropic_a_MHz": {"HSE06": -7.85, "DD-PBE0": -8.02, "r²SCAN": -11.4, "PBEsol": -7.97}, "axial_b_MHz": {"HSE06": -2.12, "DD-PBE0": -2.16, "r²SCAN": -2.33, "PBEsol": -2.43}, "principal_values_in_HSE06_MHz": [-12.1, -5.74, -5.71], "axis_of_b_in_HSE06": "0.81 -0.57 0.16", "quadrupole_coupling_eQVzz/h_MHz": {"HSE06": 85.5, "DD-PBE0": 85.8, "r²SCAN": 87.3, "PBEsol": 84.7}, "η_in_HSE06": 0.99}, {"nucleus": "⁴⁷Ti", "count": 1, "role": "the defect's own", "place_Å": "1.32 -1.30 -0.30", "from_the_nearest_atom_with_the_most_spin_Å": 2.85, "neighbours": "6 O at 1.84 to 2.17 Å", "spin_on_each_atom": {"HSE06": -0.018, "DD-PBE0": -0.017, "r²SCAN": -0.015, "PBEsol": -0.01}, "spin_in_its_sphere_in_HSE06": {"s": -0.001, "p": -0.001, "d": -0.017}, "isotropic_a_MHz": {"HSE06": 2.21, "DD-PBE0": 2.15, "r²SCAN": 3.03, "PBEsol": 1.9}, "core's_part_of_a_in_HSE06_MHz": -0.94, "axial_b_MHz": {"HSE06": -0.16, "DD-PBE0": -0.17, "r²SCAN": -0.2, "PBEsol": -0.26}, "principal_values_in_HSE06_MHz": [2.45, 2.28, 1.89], "axis_of_b_in_HSE06": "0.49 0.51 0.70", "quadrupole_coupling_eQVzz/h_MHz": {"HSE06": -22.4, "DD-PBE0": -22.5, "r²SCAN": -23.2, "PBEsol": -22.4}, "η_in_HSE06": 0.29}, {"nucleus": "¹⁷O", "count": 1, "role": "the one with the most spin in HSE06", "place_Å": "2.71 0.11 1.75", "neighbours": "1 O at 2.12 Å and 3 Hf at 2.13 to 2.20 Å", "spin_on_each_atom": {"HSE06": 0.589, "DD-PBE0": 0.582, "r²SCAN": 0.558, "PBEsol": 0.505}, "spin_in_its_sphere_in_HSE06": {"s": 0.013, "p": 0.504}, "isotropic_a_MHz": {"HSE06": -72.3, "DD-PBE0": -68.9, "r²SCAN": -101, "PBEsol": -48.4}, "core's_part_of_a_in_HSE06_MHz": 82.2, "axial_b_MHz": {"HSE06": -95.7, "DD-PBE0": -94.7, "r²SCAN": -91.1, "PBEsol": -80.3}, "principal_values_in_HSE06_MHz": [-264, 24.0, 22.9], "axis_of_b_in_HSE06": "0.79 0.22 0.56", "quadrupole_coupling_eQVzz/h_MHz": {"HSE06": -8.86, "DD-PBE0": -8.74, "r²SCAN": -8.15, "PBEsol": -6.99}, "η_in_HSE06": 0.15}, {"nucleus": "¹⁷O", "count": 1, "place_Å": "0.84 0.14 0.78", "from_the_nearest_atom_with_the_most_spin_Å": 2.12, "neighbours": "1 Ti at 1.86 Å, 1 Hf at 2.12 Å, 1 O at 2.12 Å and 1 Sr at 2.50 Å", "spin_on_each_atom": {"HSE06": 0.376, "DD-PBE0": 0.375, "r²SCAN": 0.368, "PBEsol": 0.355}, "spin_in_its_sphere_in_HSE06": {"s": 0.01, "p": 0.324}, "isotropic_a_MHz": {"HSE06": -60.2, "DD-PBE0": -57.3, "r²SCAN": -74.6, "PBEsol": -41.1}, "core's_part_of_a_in_HSE06_MHz": 53.3, "axial_b_MHz": {"HSE06": -61.0, "DD-PBE0": -60.8, "r²SCAN": -59.4, "PBEsol": -55.0}, "principal_values_in_HSE06_MHz": [-182, 1.68, 0.03], "axis_of_b_in_HSE06": "0.92 -0.04 0.39", "quadrupole_coupling_eQVzz/h_MHz": {"HSE06": -5.42, "DD-PBE0": -5.41, "r²SCAN": -5.15, "PBEsol": -4.97}, "η_in_HSE06": 0.63}, {"nucleus": "¹⁷⁷Hf", "count": 1, "place_Å": "0.97 1.08 2.67", "from_the_nearest_atom_with_the_most_spin_Å": 2.2, "neighbours": "7 O at 1.98 to 2.31 Å", "spin_on_each_atom": {"HSE06": -0.014, "DD-PBE0": -0.013, "r²SCAN": -0.012, "PBEsol": -0.01}, "spin_in_its_sphere_in_HSE06": {"s": -0.001, "p": -0.001, "d": -0.013}, "isotropic_a_MHz": {"HSE06": -19.9, "DD-PBE0": -19.1, "r²SCAN": -18.0, "PBEsol": -14.5}, "axial_b_MHz": {"HSE06": 0.66, "DD-PBE0": 0.64, "r²SCAN": 0.62, "PBEsol": 0.52}, "principal_values_in_HSE06_MHz": [-21.2, -19.9, -18.6]}, {"nucleus": "¹⁷O", "count": 1, "place_Å": "4.87 -0.43 3.24", "from_the_nearest_atom_with_the_most_spin_Å": 2.68, "neighbours": "3 Hf at 2.05 to 2.12 Å", "spin_on_each_atom": {"HSE06": 0.023, "DD-PBE0": 0.024, "r²SCAN": 0.029, "PBEsol": 0.035}, "spin_in_its_sphere_in_HSE06": {"s": 0.001, "p": 0.02}, "isotropic_a_MHz": {"HSE06": -5.62, "DD-PBE0": -5.45, "r²SCAN": -7.01, "PBEsol": -4.07}, "core's_part_of_a_in_HSE06_MHz": 3.28, "axial_b_MHz": {"HSE06": -4.18, "DD-PBE0": -4.28, "r²SCAN": -5.09, "PBEsol": -5.69}, "principal_values_in_HSE06_MHz": [-14.0, -1.51, -1.37], "axis_of_b_in_HSE06": "0.77 -0.41 0.49", "quadrupole_coupling_eQVzz/h_MHz": {"HSE06": 0.69, "DD-PBE0": 0.65, "r²SCAN": 0.49, "PBEsol": 0.52}, "η_in_HSE06": 0.99}, {"nucleus": "¹⁷⁷Hf", "count": 1, "place_Å": "3.17 -1.57 2.98", "from_the_nearest_atom_with_the_most_spin_Å": 2.13, "neighbours": "7 O at 2.02 to 2.30 Å", "spin_on_each_atom": {"HSE06": -0.002, "DD-PBE0": -0.002, "r²SCAN": -0.003, "PBEsol": -0.001}, "spin_in_its_sphere_in_HSE06": {"d": -0.003}, "isotropic_a_MHz": {"HSE06": -11.3, "DD-PBE0": -11.1, "r²SCAN": -12.8, "PBEsol": -10.8}, "axial_b_MHz": {"HSE06": 0.75, "DD-PBE0": 0.75, "r²SCAN": 0.65, "PBEsol": 0.67}, "principal_values_in_HSE06_MHz": [-12.4, -11.7, -9.83], "axis_of_b_in_HSE06": "0.27 0.86 -0.44"}, {"nucleus": "¹⁷⁷Hf", "count": 1, "place_Å": "3.57 1.50 0.32", "from_the_nearest_atom_with_the_most_spin_Å": 2.16, "neighbours": "7 O at 2.04 to 2.21 Å", "spin_on_each_atom": {"HSE06": -0.006, "DD-PBE0": -0.006, "r²SCAN": -0.006, "PBEsol": -0.005}, "spin_in_its_sphere_in_HSE06": {"p": -0.001, "d": -0.006}, "isotropic_a_MHz": {"HSE06": -11.0, "DD-PBE0": -10.7, "r²SCAN": -11.2, "PBEsol": -9.38}, "axial_b_MHz": {"HSE06": -0.58, "DD-PBE0": -0.56, "r²SCAN": -0.57, "PBEsol": -0.43}, "principal_values_in_HSE06_MHz": [-12.1, -10.5, -10.3], "axis_of_b_in_HSE06": "0.43 0.73 -0.53"}], "agreement_between_methods": {"about": "Each is against HSE06. The overlap is 1 − Σ|s − s′|/Σ(|s| + |s′|) over all atoms, and is 1 where their spins are the same. The counts and the mean are over the shells above that have a principal value of 5 MHz or more in HSE06, and the mean is of the changes' sizes, in the principal value whose axis lies nearest to that of HSE06's largest. DD-PBE0 has nearly HSE06's share of exact exchange in this host, so their agreement is little test.", "DD-PBE0": {"overlap_of_the_atoms'_spins": 0.99, "shells_with_the_same_sign_of_a": "7 of 7", "same_strongest_shell": true, "mean_change_in_the_largest_principal_value_percent": 2}, "r²SCAN": {"overlap_of_the_atoms'_spins": 0.96, "shells_with_the_same_sign_of_a": "7 of 7", "same_strongest_shell": true, "mean_change_in_the_largest_principal_value_percent": 13}, "PBEsol": {"overlap_of_the_atoms'_spins": 0.9, "shells_with_the_same_sign_of_a": "7 of 7", "same_strongest_shell": true, "mean_change_in_the_largest_principal_value_percent": 15}}, "host_crystal": {"space_group": "P2_1/c", "primitive_cell_Å": ["5.1136 0.0000 -0.0068", "0.0000 5.1816 0.0000", "-0.8647 0.0000 5.2237"], "supercell_matrix": [[-1, 2, -1], [1, 2, 1], [2, -1, -1]], "nearest_image_Å": 12.4}, "run_times": ["a rough start in PBEsol or PBEsol+U, an HSE06 relaxation, and the couplings in HSE06 and then in the three other methods, in VASP (144 atoms): 10,526 s on 16 vCPUs (AMD EPYC)."]}